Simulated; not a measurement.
{"formula": "Hf2Ni9Te", "space_group": "P4/mmm", "property": "Bader charges", "method": {"name": "r²SCAN, with Bader's analysis of the density", "program": "our DFT code", "known_error": "In our tests on over 100 crystals, our DFT code's and VASP's mean charges of an element differed by 0.01 e in the median, and by about 0.3 e at most, in perchlorates, where our DFT code's match a calculation with all the electrons."}, "notes": ["Sites are numbered by element in the order of the structure's list, and are given only where an element's atoms differ by 0.05 e or more.", "A Bader charge is not an oxidation state: in a salt it's usually smaller, and in an alloy it also counts how the atoms share the space.", "Our own script averages the atoms' charges, and gives any maximum of the density on a bond between two like atoms of a non-metal or metalloid to those atoms.", "Electrons between the atoms, as in an electride, count as an atom's unless the density has a maximum there.", "The values leave out spin–orbit coupling."], "caution": "The crystal's structure or ground state is in some doubt; see the notes after the results.", "values": {"mean_charges_e": {"Hf": 1.6, "Ni": -0.35, "Te": -0.07}, "charges_of_unlike_sites_e": {"Ni1": -0.01, "Ni2": -0.53, "Ni3": -0.49, "Ni4": -0.27}, "mean_basin_volumes_Å3": {"Hf": 11.9, "Ni": 12.2, "Te": 18.2}}, "structure": {"cell": {"a": 3.695, "c": 11.151}, "sites": [["Hf", "2g", 0, 0, 0.3349], ["Ni", "1c", 0.5, 0.5, 0], ["Ni", "2e", 0, 0.5, 0.5], ["Ni", "2h", 0.5, 0.5, 0.3343], ["Ni", "4i", 0, 0.5, 0.17], ["Te", "1a", 0, 0, 0]], "relaxed_in": "r²SCAN", "starting_structure": "a calculated one from the Alexandria database"}, "ground_state": {"method": "r²SCAN", "program": "our DFT code", "energy_above_hull_meV_per_atom": 100, "magnetic_order": "antiferromagnetic"}, "notes_on_the_results": {"notes": ["The remaining notes are on the crystal's structure and ground state.", "DFT often gives a metal weak moments that the real one lacks, so this one's may not be real."]}, "run_times": {"this_property": ["Our DFT code, r²SCAN single point with Bader charges (24 atoms, 392 k-points, spin-polarised): 96 s on 16 vCPUs (Intel Xeon)."]}}